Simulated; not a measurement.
{"formula": "BaTaF7", "space_group": "Pa-3", "property": "surface energy and band edges", "of": {"face": "(1 1 1)", "terminations": ["3 F, with 6 F (out of TaF6) at 1.20 Å, 3 Ta at 1.80 Å, 6 F at 1.99 Å, 3 F at 2.59 Å, Ba4F7 (out of Ba4F8) at 3.08 Å and 3 F at 3.57 Å beneath it as cut", "F (out of Ba4F8), with 3 F at 1.53 Å, Ta (out of TaF6) at 1.93 Å, 3 F at 2.48 Å, 3 F at 2.68 Å, 4 Ba at 2.90 Å and 3 F at 3.32 Å beneath it as cut"]}, "method": {"name": "r²SCAN on a slab", "program": "dft"}, "notes": ["The cut isn't flat, but goes round some atoms.", "The cut breaks 20.6 Ba–F (2.73 to 3.19 Å) bonds per nm², for the two new faces together.", "The slab's two sides differ, so its energy and stress are their means, and any pair of numbers is in the order of the terminations.", "The slab is bare and stoichiometric. A learned potential (PET-OMat) chose its cut.", "The values leave out spin–orbit coupling.", "The remaining notes are on the crystal's structure and ground state.", "The gap of a halide in r²SCAN is typically 25 to 35% too narrow, by our tests."], "caution": "Some of these results are doubtful; see the notes after them.", "values": {"mean_surface_energy_J_per_m2": null, "ionisation_energy_eV": null, "electron_affinity_eV": null}, "structure": {"cell": {"a": 9.908}, "sites": [["Ba", "4a", 0, 0, 0], ["Ba", "4b", 0.5, 0.5, 0.5], ["Ta", "8c", 0.2234, 0.2234, 0.2234], ["F", "8c", 0.3358, 0.3358, 0.3358], ["F", "24d", 0.0529, 0.1178, 0.2561], ["F", "24d", 0.1008, 0.1348, 0.7747]], "relaxed_in": "r²SCAN", "starting_structure": "a calculated one from the Materials Project", "slab": {"atoms": 216, "thickness_A": 17.2, "surface_cell": {"a": 14.01, "b": 14.01, "gamma": 60.0}}}, "ground_state": {"method": "r²SCAN", "program": "dft", "energy_above_hull_meV_per_atom": 0, "magnetic_order": "none"}, "notes_on_the_results": {"notes": ["As cut, the slab has an electric field inside, from a polar cut or from charge that passes between its sides, and it wasn't relaxed. Another termination of this face needn't have one. Such a field tilts a slab's levels, and makes its energy depend on its thickness. So its figures are unreliable, and none is given as a value.", "The remaining notes are on the crystal's structure and ground state.", "Learned potentials relaxed some other structures of this formula and put them higher, and DFT didn't calculate them, so one may still be lower."], "on_the_method": {"known_error": "None applies, since it gives no value."}}, "run_times": {"this_property": ["The learned potential PET-OMat, first guess at the structure, which DFT may not use (72 atoms): 9 s on 4 vCPUs (AMD EPYC).", "The learned potential PET-OMat, screening and relaxations of candidate slabs, 6 runs: from 9 s (at most 128 atoms) to 7.4 min (at most 200 atoms, 3 faces) on 16 vCPUs (AMD EPYC), summing to 18 min.", "r²SCAN relaxation in a fixed cell, 3 runs (4 k-points, cell with vacuum, 8 steps): from 2.7 min (144 atoms) to 6.2 min (216 atoms) on 16 vCPUs (Intel Xeon), summing to 13 min.", "r²SCAN single point, 10 runs: from 16 s (72 atoms, 3×3×3 k-mesh) to 23 min (216 atoms, 16 k-points, cell with vacuum) on 16 vCPUs (Intel Xeon), summing to 50 min.", "r²SCAN single point with band energies, 2 runs: 15 s (72 atoms, 3×3×3 k-mesh, bands at 1 k-point) and 13 min (216 atoms, 9 k-points, bands at 12 k-points, cell with vacuum) on 16 vCPUs (Intel Xeon).", "r²SCAN single point with band energies (72 atoms, 2×2×2 k-mesh, bands at 1 k-point): 34 s on 4 vCPUs (Intel Xeon).", "HSE06 single point with band energies (72 atoms, 2×2×2 k-mesh, bands at 2 k-points): 55 s on 32 vCPUs (AMD EPYC).", "HSE06 single point (144 atoms, 4 k-points, cell with vacuum): 11 min on 16 vCPUs (Intel Xeon).", "Together these used 29 vCPU-hours.", "These runs were for 3 cuts of its faces together."]}}